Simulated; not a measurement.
{"formula": "HfTiO4", "space_group": "I4_1/a", "property": "Bader charges", "method": {"name": "r²SCAN, with Bader's analysis of the density", "program": "our DFT code", "known_error": "In our tests on over 100 crystals, our DFT code's and VASP's mean charges of an element differed by 0.01 e in the median, and by about 0.3 e at most, in perchlorates, where our DFT code's match a calculation with all the electrons."}, "notes": ["A Bader charge is not an oxidation state: in a salt it's usually smaller, and in an alloy it also counts how the atoms share the space.", "Our own script averages the atoms' charges, and gives any maximum of the density on a bond between two like atoms of a non-metal or metalloid to those atoms.", "The values leave out spin–orbit coupling.", "The remaining notes are on the crystal's structure and ground state.", "In a wide-gap oxide of Ti, V, Nb, Ta, Mo or W, the gap in r²SCAN is typically 0 to 15% below the measured edge of absorption, by our tests."], "values": {"mean_charges_e": {"Hf": 2.77, "Ti": 2.31, "O": -1.27}, "mean_basin_volumes_Å3": {"Hf": 9.5, "Ti": 7.3, "O": 11.7}}, "structure": {"origin_choice": 2, "cell": {"a": 4.944, "c": 10.421}, "sites": [["Hf", "4a", 0, 0.25, 0.125], ["Ti", "4b", 0, 0.25, 0.625], ["O", "16f", 0.1862, 0.0172, 0.2885]], "relaxed_in": "r²SCAN", "starting_structure": "a calculated one from the Alexandria database"}, "ground_state": {"method": "r²SCAN", "program": "our DFT code", "energy_above_hull_meV_per_atom": 19, "magnetic_order": "none"}, "run_times": {"this_property": ["Our DFT code, r²SCAN single point with Bader charges (12 atoms, 288 k-points): 16 s on 4 vCPUs (AMD EPYC)."]}}